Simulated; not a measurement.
{"material": "amorphous Sn₀.₆Nb₀.₄O₁.₃₄N₀.₅₇ on Si", "family": "amorphous insulators on silicon, germanium and other cubic channels", "design": {"channel": "Si", "host": "Sn", "guest": "Nb", "share": 0.4, "nitrogen": 0.3}, "what": "one periodic stack of amorphous Sn₀.₆Nb₀.₄O₁.₃₄N₀.₅₇ and Si(001), with two interfaces", "formula": "Nb17Sn25N29O65Si88", "method": "A stack is periodic, with two abrupt interfaces on Si(001), and has no native oxide, interlayer, hydrogen or fixed charge. The insulator has just enough extra anions to take the electrons of the faces' cut bonds. The insulator was melted and quenched between the faces by the learned potential PET-MAD, with every mass set to 25 u, under restraints that keep the channel whole, its back bonds free of anions, the anions apart and the film unpolarised. Then r²SCAN relaxed it for up to about eight steps at one k-point, with the channel's inner planes held, and lined up the two sides by the potentials at their atoms. The insulator's edges are medians over 5 cells of the glass alone, which PET-MAD quenched and r²SCAN relaxed. They are from PBE0 with 1/ε∞ of exact exchange, in one snapshot of PET-MAD's zero-point and 300 K vibrations. The channel's edges are HSE06's at r²SCAN's lattice, with the valence edge raised as spin–orbit coupling raises r²SCAN's. The code is our DFT code, but for the channel's lattice and spin–orbit shift and the glass's ε∞, which are VASP's.", "check_against_measurements": {"summary": "This method failed its check, against internal photoemission from one group on 12 channels and photoemission from seven groups on silicon. Between channels, a change in the insulator's conduction edge over the channel's valence edge was 0.68 eV off (root mean square), where 0.5 was allowed and predicting no change gives 0.70. A change of insulator was 0.69 eV off for electrons, against 0.64, and 0.87 for holes, against 0.92. Without silica, both were about twice as far off as predicting no change. Against internal photoemission, the conduction edges of insulators other than silica lay 0.5 eV too low on silicon, on average, and 0.5 eV too high on germanium. Barriers for holes were 0.7 eV too high on average, and Al₂O₃'s and HfO₂'s on silicon 0.9 to 2.3 eV too high. Nine of the alloy channels weren't compared, SiGe among them. The channel's gap, which the barrier for electrons subtracts, is unchecked, as are the density, the permittivity and the bonds.", "properties": {}}, "caveats": ["The potential feels no long-range field, and it sets where the ions near the interface end up, and so the interface's dipole. Melting eight pairs again in r²SCAN moved their mean barriers by up to 0.7 eV, and the standard errors leave that out.", "A stack has a gap if r²SCAN gives it over 0.3 eV at its one k-point. The others are averaged in, and the mean is unsound if they are the majority.", "By our own rule, a cell is partly crystallised if its cations' strongest Bragg peak is over half a perfect crystal's. Glassy ones have 0.15 to 0.4 of it, and some lie between.", "The hybrid's gaps of these glasses can miss those of real films by about 2 eV either way. Silica's is 9.9 eV against a measured 8.9 (Afanas'ev and Stesmans, 2000)."], "this_stack": {"electron_barrier_ev": null, "hole_barrier_ev": null, "r2scan_gap_at_one_k_point_ev": 0.217}, "mean_of_all_stacks": {"electron_barrier_ev": null, "hole_barrier_ev": null, "percent_with_a_gap": 30.0}, "partly_crystallised": false, "strongest_bragg_peak_of_the_cations": 0.183, "mean_atom_of_the_channel_faces": {"bonds_to_insulator_anions": 2.0, "bonds_to_insulator_cations": 0.062, "bonds_along_the_face": 0.0, "share_with_under_four_bonds": 0.0}, "largest_force_left_ev_angstrom": 0.353, "quench_ps": 14.7, "structure_from_learned_potential": {"lattice_angstrom": [[10.88, 0.0, 0.0], [0.0, 10.88, 0.0], [0.0, 0.0, 32.149]], "sites_fractional": [["Si", 0.0316, 0.0182, 0.4217], ["Si", 0.2293, 0.2374, 0.4195], ["Si", 0.0006, 0.5491, 0.4212], ["Si", 0.2165, 0.7317, 0.4289], ["Si", 0.5151, 0.0301, 0.427], ["Si", 0.7341, 0.2282, 0.4261], ["Si", 0.5305, 0.518, 0.4319], ["Si", 0.7332, 0.7304, 0.4195], ["Si", 0.1172, 0.389, 0.3831], ["Si", 0.3774, 0.1307, 0.3801], ["Si", 0.1351, 0.8751, 0.3801], ["Si", 0.3695, 0.6176, 0.3885], ["Si", 0.628, 0.3762, 0.3842], ["Si", 0.8751, 0.1213, 0.3825], ["Si", 0.6175, 0.8799, 0.3835], ["Si", 0.8684, 0.6341, 0.373], ["Si", 0.9973, 0.2541, 0.3403], ["Si", 0.2556, 0.0026, 0.338], ["Si", 0.0047, 0.7574, 0.337], ["Si", 0.2517, 0.5007, 0.3402], ["Si", 0.5035, 0.2555, 0.3393], ["Si", 0.7488, 0.9974, 0.3397], ["Si", 0.4924, 0.7482, 0.3421], ["Si", 0.7472, 0.4955, 0.3376], ["Si", 0.125, 0.125, 0.2961], ["Si", 0.375, 0.375, 0.2961], ["Si", 0.125, 0.625, 0.2961], ["Si", 0.375, 0.875, 0.2961], ["Si", 0.625, 0.125, 0.2961], ["Si", 0.875, 0.375, 0.2961], ["Si", 0.625, 0.625, 0.2961], ["Si", 0.875, 0.875, 0.2961], ["Si", 0.0, 0.0, 0.2538], ["Si", 0.25, 0.25, 0.2538], ["Si", 0.0, 0.5, 0.2538], ["Si", 0.25, 0.75, 0.2538], ["Si", 0.5, 0.0, 0.2538], ["Si", 0.75, 0.25, 0.2538], ["Si", 0.5, 0.5, 0.2538], ["Si", 0.75, 0.75, 0.2538], ["Si", 0.125, 0.375, 0.2115], ["Si", 0.375, 0.125, 0.2115], ["Si", 0.125, 0.875, 0.2115], ["Si", 0.375, 0.625, 0.2115], ["Si", 0.625, 0.375, 0.2115], ["Si", 0.875, 0.125, 0.2115], ["Si", 0.625, 0.875, 0.2115], ["Si", 0.875, 0.625, 0.2115], ["Si", 0.0, 0.25, 0.1692], ["Si", 0.25, 0.0, 0.1692], ["Si", 0.0, 0.75, 0.1692], ["Si", 0.25, 0.5, 0.1692], ["Si", 0.5, 0.25, 0.1692], ["Si", 0.75, 0.0, 0.1692], ["Si", 0.5, 0.75, 0.1692], ["Si", 0.75, 0.5, 0.1692], ["Si", 0.125, 0.125, 0.1269], ["Si", 0.375, 0.375, 0.1269], ["Si", 0.125, 0.625, 0.1269], ["Si", 0.375, 0.875, 0.1269], ["Si", 0.625, 0.125, 0.1269], ["Si", 0.875, 0.375, 0.1269], ["Si", 0.625, 0.625, 0.1269], ["Si", 0.875, 0.875, 0.1269], ["Si", 0.9998, 0.0005, 0.083], ["Si", 0.2428, 0.2585, 0.0821], ["Si", 0.0044, 0.4994, 0.084], ["Si", 0.2471, 0.7523, 0.0824], ["Si", 0.4927, 0.0069, 0.0837], ["Si", 0.7467, 0.2497, 0.0849], ["Si", 0.5023, 0.5017, 0.0853], ["Si", 0.7442, 0.7516, 0.0859], ["Si", 0.1226, 0.3877, 0.0343], ["Si", 0.3672, 0.1313, 0.0401], ["Si", 0.1233, 0.8762, 0.0374], ["Si", 0.3823, 0.6281, 0.0429], ["Si", 0.6265, 0.3778, 0.0433], ["Si", 0.8721, 0.1312, 0.0418], ["Si", 0.6184, 0.8775, 0.044], ["Si", 0.8718, 0.6241, 0.0471], ["Si", 0.0044, 0.2382, 0.9942], ["Si", 0.2192, 0.0339, 0.9952], ["Si", 0.966, 0.7628, 0.0022], ["Si", 0.2811, 0.5035, 0.9941], ["Si", 0.4737, 0.2838, 0.0018], ["Si", 0.759, 0.9832, 0.004], ["Si", 0.4883, 0.7678, 0.9988], ["Si", 0.7718, 0.4866, 0.0021], ["N", 0.5463, 0.0475, 0.5542], ["O", 0.5437, 0.2169, 0.9641], ["O", 0.3192, 0.4046, 0.6529], ["Sn", 0.8213, 0.9093, 0.9203], ["Sn", 0.3925, 0.9781, 0.5268], ["O", 0.2313, 0.0371, 0.945], ["O", 0.4653, 0.6721, 0.7983], ["O", 0.8966, 0.5327, 0.6195], ["N", 0.0217, 0.7045, 0.8617], ["N", 0.0697, 0.4479, 0.8984], ["O", 0.2673, 0.1084, 0.5339], ["Sn", 0.8291, 0.6723, 0.6517], ["O", 0.8098, 0.7821, 0.4582], ["O", 0.5039, 0.4634, 0.4772], ["Sn", 0.9673, 0.7902, 0.4885], ["Sn", 0.6593, 0.6266, 0.9152], ["Sn", 0.745, 0.1479, 0.7424], ["N", 0.3592, 0.8153, 0.5599], ["Sn", 0.1168, 0.8576, 0.8486], ["N", 0.3617, 0.1791, 0.6175], ["O", 0.5524, 0.9276, 0.8133], ["O", 0.7905, 0.0621, 0.509], ["O", 0.0598, 0.0245, 0.8513], ["O", 0.7912, 0.0366, 0.7897], ["Sn", 0.4615, 0.6399, 0.7297], ["O", 0.3821, 0.3532, 0.546], ["Nb", 0.5265, 0.1567, 0.6011], ["N", 0.7064, 0.0166, 0.9557], ["O", 0.3923, 0.1559, 0.7923], ["O", 0.2959, 0.2887, 0.4605], ["Sn", 0.0879, 0.0977, 0.909], ["Sn", 0.2167, 0.3401, 0.5129], ["O", 0.6115, 0.7923, 0.5468], ["O", 0.4374, 0.8037, 0.6411], ["Sn", 0.9876, 0.9112, 0.5825], ["Sn", 0.4776, 0.9535, 0.6942], ["O", 0.0284, 0.7005, 0.7506], ["Sn", 0.1586, 0.9997, 0.6815], ["O", 0.5993, 0.3074, 0.5827], ["O", 0.3285, 0.978, 0.852], ["O", 0.7454, 0.0278, 0.8754], ["Nb", 0.1746, 0.4577, 0.7426], ["O", 0.8508, 0.8604, 0.9904], ["O", 0.4818, 0.4575, 0.7824], ["Sn", 0.8985, 0.3664, 0.9125], ["O", 0.4881, 0.2599, 0.7054], ["O", 0.1677, 0.3324, 0.5756], ["Sn", 0.8533, 0.6548, 0.8451], ["N", 0.8121, 0.9762, 0.6051], ["O", 0.5547, 0.5239, 0.8768], ["O", 0.6218, 0.1322, 0.4372], ["N", 0.1257, 0.1859, 0.6655], ["O", 0.687, 0.5671, 0.9717], ["O", 0.5237, 0.7135, 0.951], ["O", 0.3663, 0.3576, 0.8385], ["Nb", 0.754, 0.998, 0.6598], ["O", 0.3741, 0.8503, 0.9778], ["O", 0.7172, 0.4903, 0.523], ["N", 0.8266, 0.1463, 0.6823], ["Nb", 0.4029, 0.8294, 0.8232], ["Sn", 0.7117, 0.9501, 0.5498], ["O", 0.8608, 0.8418, 0.5385], ["Sn", 0.248, 0.6942, 0.5267], ["N", 0.0768, 0.7663, 0.5408], ["Nb", 0.531, 0.7268, 0.5923], ["O", 0.9032, 0.4935, 0.4539], ["O", 0.9763, 0.5205, 0.5335], ["N", 0.2077, 0.2201, 0.8764], ["Nb", 0.3269, 0.2434, 0.68], ["O", 0.8707, 0.4041, 0.9768], ["Nb", 0.1826, 0.3869, 0.8564], ["N", 0.2607, 0.6029, 0.9512], ["O", 0.8581, 0.2866, 0.5467], ["N", 0.2835, 0.3271, 0.7361], ["O", 0.9986, 0.9677, 0.4683], ["O", 0.4092, 0.8312, 0.7368], ["O", 0.8003, 0.6091, 0.7085], ["O", 0.2801, 0.7817, 0.4716], ["Nb", 0.4315, 0.5355, 0.8374], ["N", 0.7954, 0.7826, 0.8007], ["O", 0.378, 0.3893, 0.9836], ["O", 0.9886, 0.6865, 0.9599], ["Nb", 0.4585, 0.2932, 0.7643], ["Sn", 0.3122, 0.4569, 0.5953], ["Nb", 0.3608, 0.1495, 0.8515], ["Sn", 0.8522, 0.7485, 0.7428], ["N", 0.1046, 0.4109, 0.8002], ["N", 0.9, 0.2623, 0.7538], ["N", 0.155, 0.9562, 0.6172], ["N", 0.0229, 0.0885, 0.5595], ["O", 0.8015, 0.2786, 0.4672], ["N", 0.3306, 0.0642, 0.6943], ["Sn", 0.0946, 0.6266, 0.9141], ["Sn", 0.9775, 0.2596, 0.6949], ["O", 0.6426, 0.9944, 0.7223], ["N", 0.5062, 0.1525, 0.8805], ["N", 0.2634, 0.6084, 0.7383], ["N", 0.2342, 0.8096, 0.8016], ["O", 0.1102, 0.1326, 0.005], ["O", 0.2704, 0.5513, 0.8605], ["Sn", 0.1859, 0.1434, 0.5914], ["O", 0.208, 0.8026, 0.6815], ["O", 0.7287, 0.29, 0.9086], ["N", 0.2106, 0.6201, 0.5954], ["N", 0.4769, 0.5647, 0.5795], ["Nb", 0.3419, 0.7488, 0.9278], ["Nb", 0.6368, 0.1544, 0.9183], ["Sn", 0.2602, 0.7948, 0.6204], ["O", 0.1316, 0.1272, 0.4296], ["O", 0.9932, 0.9452, 0.9272], ["Nb", 0.8637, 0.4204, 0.5072], ["O", 0.8439, 0.5193, 0.8019], ["N", 0.9836, 0.2207, 0.9418], ["O", 0.9714, 0.7607, 0.6215], ["Nb", 0.7175, 0.9326, 0.8256], ["O", 0.0463, 0.4312, 0.7042], ["O", 0.4507, 0.9781, 0.4683], ["Nb", 0.9296, 0.3688, 0.8006], ["Sn", 0.0225, 0.6137, 0.5839], ["O", 0.6315, 0.6293, 0.4347], ["O", 0.8137, 0.5323, 0.8931], ["O", 0.669, 0.719, 0.6279], ["Nb", 0.1824, 0.7762, 0.743], ["O", 0.2344, 0.5232, 0.5094], ["O", 0.0432, 0.2903, 0.4939], ["O", 0.0961, 0.937, 0.7348], ["O", 0.1957, 0.8099, 0.9056], ["N", 0.4212, 0.7401, 0.8731], ["Nb", 0.9317, 0.1579, 0.5169], ["O", 0.6249, 0.2481, 0.7727], ["N", 0.7387, 0.7741, 0.8838], ["Sn", 0.5489, 0.4335, 0.5384], ["N", 0.0746, 0.6725, 0.4441], ["O", 0.8307, 0.8455, 0.6886], ["O", 0.9143, 0.2937, 0.8511], ["N", 0.5856, 0.0372, 0.6447]]}, "structure_after_r2scan": {"lattice_angstrom": [[10.88, 0.0, 0.0], [0.0, 10.88, 0.0], [0.0, 0.0, 32.149]], "sites_fractional": [["Si", 0.0298, 0.0137, 0.4232], ["Si", 0.227, 0.2328, 0.4195], ["Si", 0.9965, 0.5403, 0.4236], ["Si", 0.2138, 0.7229, 0.4305], ["Si", 0.5099, 0.0264, 0.4278], ["Si", 0.731, 0.2213, 0.4274], ["Si", 0.5279, 0.5115, 0.4331], ["Si", 0.7291, 0.7246, 0.4204], ["Si", 0.1134, 0.3852, 0.3834], ["Si", 0.3761, 0.1275, 0.3797], ["Si", 0.1331, 0.8697, 0.3815], ["Si", 0.3681, 0.6138, 0.3887], ["Si", 0.6273, 0.372, 0.3849], ["Si", 0.8732, 0.1174, 0.3833], ["Si", 0.6147, 0.8764, 0.3839], ["Si", 0.8676, 0.629, 0.3742], ["Si", 0.9949, 0.2505, 0.3409], ["Si", 0.2525, 0.9989, 0.3389], ["Si", 0.0021, 0.7541, 0.3379], ["Si", 0.2489, 0.4981, 0.3409], ["Si", 0.5024, 0.2536, 0.3396], ["Si", 0.7468, 0.9951, 0.3404], ["Si", 0.4909, 0.7454, 0.3426], ["Si", 0.7452, 0.4932, 0.3384], ["Si", 0.125, 0.125, 0.2961], ["Si", 0.375, 0.375, 0.2961], ["Si", 0.125, 0.625, 0.2961], ["Si", 0.375, 0.875, 0.2961], ["Si", 0.625, 0.125, 0.2961], ["Si", 0.875, 0.375, 0.2961], ["Si", 0.625, 0.625, 0.2961], ["Si", 0.875, 0.875, 0.2961], ["Si", 0.0, 0.0, 0.2538], ["Si", 0.25, 0.25, 0.2538], ["Si", 0.0, 0.5, 0.2538], ["Si", 0.25, 0.75, 0.2538], ["Si", 0.5, 0.0, 0.2538], ["Si", 0.75, 0.25, 0.2538], ["Si", 0.5, 0.5, 0.2538], ["Si", 0.75, 0.75, 0.2538], ["Si", 0.125, 0.375, 0.2115], ["Si", 0.375, 0.125, 0.2115], ["Si", 0.125, 0.875, 0.2115], ["Si", 0.375, 0.625, 0.2115], ["Si", 0.625, 0.375, 0.2115], ["Si", 0.875, 0.125, 0.2115], ["Si", 0.625, 0.875, 0.2115], ["Si", 0.875, 0.625, 0.2115], ["Si", 0.0, 0.25, 0.1692], ["Si", 0.25, 0.0, 0.1692], ["Si", 0.0, 0.75, 0.1692], ["Si", 0.25, 0.5, 0.1692], ["Si", 0.5, 0.25, 0.1692], ["Si", 0.75, 0.0, 0.1692], ["Si", 0.5, 0.75, 0.1692], ["Si", 0.75, 0.5, 0.1692], ["Si", 0.125, 0.125, 0.1269], ["Si", 0.375, 0.375, 0.1269], ["Si", 0.125, 0.625, 0.1269], ["Si", 0.375, 0.875, 0.1269], ["Si", 0.625, 0.125, 0.1269], ["Si", 0.875, 0.375, 0.1269], ["Si", 0.625, 0.625, 0.1269], ["Si", 0.875, 0.875, 0.1269], ["Si", 0.001, 0.9992, 0.083], ["Si", 0.2458, 0.2564, 0.0819], ["Si", 0.0036, 0.4998, 0.083], ["Si", 0.2507, 0.7494, 0.083], ["Si", 0.496, 0.0042, 0.0836], ["Si", 0.7497, 0.2462, 0.0855], ["Si", 0.5057, 0.4986, 0.0857], ["Si", 0.747, 0.7491, 0.0857], ["Si", 0.1265, 0.3874, 0.0341], ["Si", 0.3715, 0.1283, 0.0398], ["Si", 0.1275, 0.8734, 0.0383], ["Si", 0.3872, 0.6259, 0.0433], ["Si", 0.6294, 0.372, 0.0439], ["Si", 0.8745, 0.1306, 0.0412], ["Si", 0.6259, 0.8777, 0.0434], ["Si", 0.8696, 0.6229, 0.0443], ["Si", 0.0093, 0.2366, 0.9951], ["Si", 0.2217, 0.0304, 0.9969], ["Si", 0.9726, 0.7631, 0.0024], ["Si", 0.2885, 0.4989, 0.9952], ["Si", 0.4788, 0.279, 0.0021], ["Si", 0.7658, 0.9832, 0.0024], ["Si", 0.4957, 0.7646, 0.0002], ["Si", 0.7711, 0.4767, 0.0013], ["N", 0.5343, 0.0407, 0.5561], ["O", 0.5481, 0.2131, 0.9634], ["O", 0.3101, 0.3881, 0.6484], ["Sn", 0.8207, 0.9064, 0.9177], ["Sn", 0.3835, 0.9693, 0.5276], ["O", 0.2325, 0.0303, 0.9463], ["O", 0.4824, 0.6727, 0.7996], ["O", 0.894, 0.5235, 0.6267], ["N", 0.0397, 0.6922, 0.8605], ["N", 0.0765, 0.4463, 0.898], ["O", 0.2543, 0.1012, 0.5349], ["Sn", 0.8219, 0.6686, 0.6567], ["O", 0.8055, 0.7797, 0.4586], ["O", 0.4974, 0.4557, 0.478], ["Sn", 0.9605, 0.7853, 0.49], ["Sn", 0.6658, 0.6156, 0.9147], ["Sn", 0.738, 0.165, 0.7422], ["N", 0.3457, 0.8089, 0.5606], ["Sn", 0.1171, 0.8575, 0.8514], ["N", 0.3486, 0.1543, 0.6211], ["O", 0.5719, 0.9092, 0.8098], ["O", 0.7823, 0.0524, 0.5097], ["O", 0.1314, 0.0364, 0.8493], ["O", 0.8009, 0.0553, 0.7875], ["Sn", 0.4968, 0.6416, 0.7332], ["O", 0.3824, 0.3215, 0.5475], ["Nb", 0.5111, 0.1465, 0.6038], ["N", 0.7117, 0.0146, 0.9535], ["O", 0.3853, 0.1465, 0.7931], ["O", 0.2926, 0.2836, 0.4607], ["Sn", 0.1022, 0.1032, 0.9084], ["Sn", 0.218, 0.2986, 0.5162], ["O", 0.6017, 0.7881, 0.5488], ["O", 0.4306, 0.7709, 0.6384], ["Sn", 0.9726, 0.9027, 0.5847], ["Sn", 0.4671, 0.9882, 0.705], ["O", 0.0743, 0.6669, 0.7531], ["Sn", 0.1375, 0.988, 0.6854], ["O", 0.5909, 0.2958, 0.5868], ["O", 0.3735, 0.9682, 0.8611], ["O", 0.7447, 0.0226, 0.8723], ["Nb", 0.1631, 0.4793, 0.7431], ["O", 0.868, 0.87, 0.987], ["O", 0.4911, 0.464, 0.7789], ["Sn", 0.9063, 0.3639, 0.913], ["O", 0.4666, 0.2343, 0.7081], ["O", 0.1596, 0.3133, 0.5774], ["Sn", 0.8647, 0.6592, 0.8459], ["N", 0.7959, 0.971, 0.6072], ["O", 0.5706, 0.5104, 0.8736], ["O", 0.617, 0.1275, 0.4383], ["N", 0.1131, 0.1784, 0.6672], ["O", 0.6749, 0.5317, 0.968], ["O", 0.5359, 0.7107, 0.9526], ["O", 0.3714, 0.3546, 0.8282], ["Nb", 0.7422, 0.9991, 0.6621], ["O", 0.382, 0.8455, 0.9785], ["O", 0.7075, 0.4761, 0.5242], ["N", 0.8171, 0.1513, 0.6822], ["Nb", 0.4173, 0.828, 0.8279], ["Sn", 0.7001, 0.9441, 0.5513], ["O", 0.8508, 0.8354, 0.5399], ["Sn", 0.237, 0.6825, 0.5294], ["N", 0.0652, 0.7536, 0.5422], ["Nb", 0.526, 0.7074, 0.5933], ["O", 0.9003, 0.4848, 0.4565], ["O", 0.9653, 0.5098, 0.5382], ["N", 0.2258, 0.2335, 0.8796], ["Nb", 0.3052, 0.2494, 0.6843], ["O", 0.8776, 0.3978, 0.9774], ["Nb", 0.1866, 0.3915, 0.8554], ["N", 0.2691, 0.5964, 0.9516], ["O", 0.8525, 0.2757, 0.548], ["N", 0.2752, 0.3428, 0.737], ["O", 0.9973, 0.9633, 0.47], ["O", 0.4119, 0.8345, 0.7384], ["O", 0.8464, 0.6251, 0.715], ["O", 0.2794, 0.7645, 0.4739], ["Nb", 0.4461, 0.5314, 0.8356], ["N", 0.8428, 0.8005, 0.801], ["O", 0.3834, 0.3843, 0.9838], ["O", 0.9983, 0.6903, 0.9593], ["Nb", 0.4434, 0.2963, 0.7679], ["Sn", 0.2972, 0.4517, 0.5904], ["Nb", 0.3639, 0.142, 0.8523], ["Sn", 0.9142, 0.7741, 0.7424], ["N", 0.1015, 0.4157, 0.7986], ["N", 0.8897, 0.2821, 0.7514], ["N", 0.1387, 0.9448, 0.6206], ["N", 0.0128, 0.0773, 0.562], ["O", 0.7974, 0.2699, 0.4688], ["N", 0.2994, 0.0645, 0.7031], ["Sn", 0.1054, 0.6233, 0.9155], ["Sn", 0.967, 0.2682, 0.6931], ["O", 0.6365, 0.0108, 0.7276], ["N", 0.5137, 0.1698, 0.877], ["N", 0.2967, 0.6047, 0.7387], ["N", 0.2492, 0.8161, 0.8048], ["O", 0.1122, 0.1287, 0.0056], ["O", 0.284, 0.5392, 0.8605], ["Sn", 0.1729, 0.1301, 0.5963], ["O", 0.2143, 0.8059, 0.6848], ["O", 0.738, 0.2863, 0.9086], ["N", 0.1976, 0.6161, 0.6006], ["N", 0.4641, 0.5502, 0.5769], ["Nb", 0.3534, 0.7418, 0.9288], ["Nb", 0.6396, 0.1561, 0.917], ["Sn", 0.2543, 0.7892, 0.622], ["O", 0.1326, 0.1203, 0.4298], ["O", 0.9935, 0.9417, 0.906], ["Nb", 0.8567, 0.4109, 0.5098], ["O", 0.8399, 0.521, 0.8056], ["N", 0.9911, 0.2165, 0.9419], ["O", 0.9567, 0.7542, 0.623], ["Nb", 0.7354, 0.9373, 0.8202], ["O", 0.0553, 0.4342, 0.7008], ["O", 0.4412, 0.9757, 0.4686], ["Nb", 0.9278, 0.3742, 0.8014], ["Sn", 0.0125, 0.604, 0.5883], ["O", 0.6286, 0.6235, 0.436], ["O", 0.8279, 0.5305, 0.8949], ["O", 0.665, 0.6852, 0.6274], ["Nb", 0.2278, 0.762, 0.7449], ["O", 0.236, 0.4982, 0.5263], ["O", 0.0418, 0.2697, 0.4952], ["O", 0.0486, 0.9029, 0.7328], ["O", 0.2084, 0.8042, 0.9061], ["N", 0.435, 0.7214, 0.875], ["Nb", 0.9252, 0.1458, 0.5181], ["O", 0.6113, 0.2553, 0.7728], ["N", 0.7435, 0.7639, 0.884], ["Sn", 0.5409, 0.4153, 0.5398], ["N", 0.075, 0.6602, 0.4463], ["O", 0.8133, 0.8506, 0.6891], ["O", 0.9238, 0.2909, 0.8509], ["N", 0.5687, 0.0297, 0.6493]]}, "definitions": "The barrier for holes is the channel's valence edge less the insulator's, and that for electrons is the insulator's conduction edge less the channel's. By our own rule, the glass's valence edge passes over one filled level for every 20 anions, which in oxides usually puts it 0.2 to 0.7 eV under the highest, and with nitrogen can put it further. Its conduction edge passes over up to as many empty levels that are spread over fewer than ten atoms.", "notes_on_the_results": {"why_null": "Most of this design's stacks have no gap, so charge can cross their interfaces and pin the line-up. The mean barriers are left null, as are those of each stack with no gap."}, "run_times": ["r²SCAN and HSE06 on the channel's crystal in our DFT code (8 atoms): 26 s on 16 vCPUs (Intel Xeon).", "melt, quench and vibrations of the glass with PET-MAD, 6 runs (108 atoms): 4,852 to 5,040 s each on 4 vCPUs (AMD EPYC).", "r²SCAN relaxation of the glass in our DFT code, 5 runs (108 atoms): 619 to 843 s each on 16 vCPUs (AMD EPYC, Intel Xeon).", "levels of the glass in our DFT code, once with HSE06 and twice with dielectric-dependent PBE0, 5 runs (108 atoms): 309 to 1,122 s each on 16 vCPUs (AMD EPYC, Intel Xeon).", "r²SCAN relaxation of the glass in our DFT code, with no result: 568 s on 16 vCPUs (AMD EPYC).", "melt and quench of the insulator on the channel with PET-MAD, 10 runs (224 atoms): 521 to 1,847 s each on 16 vCPUs (AMD EPYC, Intel Xeon).", "r²SCAN relaxation of the stack in our DFT code, 10 runs (224 atoms): 160 to 383 s each on 16 vCPUs (AMD EPYC, Intel Xeon)."]}